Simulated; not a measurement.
{"formula": "FePt2", "space_group": "Immm", "property": "Bader charges", "method": {"name": "r²SCAN, with Bader's analysis of the density", "program": "our DFT code", "known_error": "In our tests on over 100 crystals, our DFT code's and VASP's mean charges of an element differed by 0.01 e in the median, and by about 0.3 e at most, in perchlorates, where our DFT code's match a calculation with all the electrons."}, "notes": ["A Bader charge is not an oxidation state: in a salt it's usually smaller, and in an alloy it also counts how the atoms share the space.", "Our own script averages the atoms' charges, and gives any maximum of the density on a bond between two like atoms of a non-metal or metalloid to those atoms.", "Electrons between the atoms, as in an electride, count as an atom's unless the density has a maximum there.", "The values leave out spin–orbit coupling.", "The remaining notes are on the crystal's structure and ground state.", "r²SCAN puts the magnetic metals Cr, Fe and Co too low in energy beside many of their compounds, so one that has been made can seem unstable, most of all where that element is among its competing phases.", "r²SCAN can give a metal moments that are too large, or that the real one lacks, and can choose the wrong order."], "caution": "The crystal's structure or ground state is in some doubt; see the notes after the results.", "structure": {"cell": {"a": 2.744, "b": 3.707, "c": 8.541}, "sites": [["Fe", "2a", 0, 0, 0], ["Pt", "4i", 0, 0, 0.3405]], "relaxed_in": "r²SCAN", "starting_structure": "a calculated one from the Alexandria database"}, "values": {"mean_charges_e": {"Fe": 0.9, "Pt": -0.45}, "mean_basin_volumes_Å3": {"Fe": 9.8, "Pt": 16.8}}, "ground_state": {"method": "r²SCAN", "program": "our DFT code", "energy_above_hull_meV_per_atom": 33, "magnetic_order": "ferromagnetic"}, "notes_on_the_results": {"notes": ["The remaining notes are on the crystal's structure and ground state.", "Another structure of this formula, one from Alexandria in space group I4/mmm, lies 29 meV per atom below the crystal."]}, "run_times": {"this_property": ["Our DFT code, r²SCAN single point with Bader charges (3 atoms, 4,608 k-points, spin-polarised): 73 s on 4 vCPUs (AMD EPYC)."]}}